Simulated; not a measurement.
{"formula": "NaPuMo2O8", "space_group": "I-4", "property": "effective masses", "method": {"name": "r²SCAN without spin–orbit coupling or phonons, as the bare bands' conductivity masses, averaged over each edge's carriers at 300 K", "program": "The DFT code and BoltzTraP2 26.3.1"}, "notes": ["A carrier's mass is the harmonic mean over directions.", "The distance to the next band is the least at one k-point, among the states within 0.1 eV of the edge.", "The masses are averaged over magnetic domains.", "A density-of-states mass is that of one band with both spins which would hold as many carriers.", "The moments are held in their order, which a real crystal may have lost at 300 K. Another order, even of nearly the same energy, can halve or double a heavy mass.", "Values are capped at 50 mₑ. A heavier mass is only rough, and the interpolation's noise can make it far too light.", "In reality an actinide's 5f bands are much changed by spin–orbit coupling and by correlation, which are left out, so the figures for any edge that is made of them are only a rough guide.", "Coordinates of k are in the reciprocal axes of the conventional cell.", "The remaining notes are on the crystal's structure and ground state.", "A partly filled 5f shell has several states in r²SCAN, and a calculation can end in one that is up to 0.1 eV per atom above the lowest, with another gap and another ranking of the magnetic orders.", "r²SCAN puts the filled 5f levels of plutonium too high and the empty ones too low, so the real gap may be much wider than r²SCAN's, as it was by 1.5 to 2 eV in our tests of three dioxides.", "With spin–orbit coupling a gap in r²SCAN is usually too narrow, so it needn't be nearer the real one than the gap without.", "r²SCAN can choose the wrong magnetic order, or give one to a crystal that really has none."], "caution": "Some of these results are doubtful; see the notes after them.", "values": {"electron_mass_mₑ": 8.1, "electron_masses_by_direction_mₑ": {"in the ab plane": 6.6, "along c": 15}, "electron_density_of_states_mass_mₑ": 6.8, "effective_density_of_conduction_states_at_300_K_per_cm3": 4.5e+20, "conduction_bottom_at": "near k = (0.32, 0.04, 0)", "distance_to_the_next_conduction_band_of_its_spin_eV": 0.03, "distance_to_the_conduction_bottom_of_the_other_spin_eV": 0.29, "hole_mass_mₑ": 29, "hole_masses_by_direction_mₑ": {"in the ab plane": 20, "along c": "over 50"}, "hole_density_of_states_mass_mₑ": 15, "effective_density_of_valence_states_at_300_K_per_cm3": 1.5e+21, "valence_top_at": "near k = (0.15, 0.39, 0)", "distance_to_the_next_valence_band_of_its_spin_eV": 0.27, "distance_to_the_valence_top_of_the_other_spin_eV": 2.85}, "structure": {"cell": {"a": 5.273, "c": 11.401}, "sites": [["Na", "2a", 0, 0, 0], ["Pu", "2c", 0, 0.5, 0.25], ["Mo", "2b", 0, 0, 0.5], ["Mo", "2d", 0, 0.5, 0.75], ["O", "8g", 0.1453, 0.238, 0.4122], ["O", "8g", 0.155, 0.7405, 0.8328]], "relaxed_in": "r²SCAN", "starting_structure": "a calculated one from the Open Quantum Materials Database"}, "ground_state": {"method": "r²SCAN", "program": "dft", "energy_above_hull_meV_per_atom": 0, "magnetic_order": "ferromagnetic", "kind_of_order_is_decided_in_this_method": false}, "notes_on_the_results": {"notes": ["Spin–orbit coupling, which is left out, takes much of r²SCAN's gap, so the real masses may be far from these, and even several times lighter.", "Holes, whose edge lies at a point near k = (0.15, 0.39, 0): 20.4 mₑ in the ab plane and 150 along c, with a harmonic mean of 28.7. Their density-of-states mass, that of one band with both spins which would hold as many carriers as all their valleys do, is 15.2 mₑ. At the edge's own wavevector, the next band of its spin lies 0.38 eV lower. Among the states within 0.1 eV of the edge, that vertical distance falls to about 0.27 eV. The other spin's edge lies about 2.85 eV lower.", "HSE06 puts the conduction bottom at zone-boundary point k = (0, 0, 1), so the electrons' masses may differ from these.", "The gap of these bands, 0.74 eV, is well under HSE06's, 2.40, so their edges may be other states than the real ones, or have other shapes.", "The remaining notes are on the crystal's structure and ground state.", "The ground state's moments on plutonium are the spins alone, without the orbital moments that spin–orbit coupling brings. The real moments on plutonium, and their order, may be quite different, or they may vanish.", "The magnetic order is undecided, since the lowest states are too close to rank with confidence.", "A distortion to a lower symmetry strains the crystal by up to 0.3% and shifts atoms by up to 0.03 Å, which is averaged out in the structure that is given."], "on_the_method": {"known_error": "We have no test on magnets or on bands as narrow as its electrons' and holes', whose masses depend strongly on the functional, and whose real carriers often hop as small polarons."}}, "run_times": {"this_property": ["r²SCAN single point with band energies, 6 runs (12 atoms, 245 k-points, spin-polarised): from 49 s (bands at 2 k-points) to 93 s (bands at 291 k-points) on 16 vCPUs, summing to 7.3 min.", "BoltzTraP2, band interpolation and Boltzmann transport (12 atoms, 7 bands, 444 irreducible k-points): 11 s on 4 vCPUs (AMD EPYC).", "Together these used 2.0 vCPU-hours."]}}